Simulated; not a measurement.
{"formula": "Ta2FeRh9", "space_group": "P4/mmm", "property": "orbital make-up of the electronic states", "method": {"name": "r²SCAN, with Löwdin's projections of the states", "program": "our DFT code", "known_error": "In our tests on 61 crystals, our DFT code and VASP agreed within 0.05 eV on a centre and 1 point on a share nine times in ten, but another choice of orbitals often changes a share by 10 to 60% of itself, and typically moves a centre by 0.1 eV, or by 0.3 for an early metal's d and 0.7 for a metal's p."}, "notes": ["Our DFT code projects the states on free atoms' orbitals, made orthogonal by Löwdin's method, and our own script averages over energy, so counts and shares are approximate.", "A shell's centre is the mean energy of the middle 80% of its filled states, over all its element's atoms, and its marks are the means around their 10% and 90% points. Its count includes its share of the bonds, so a formally empty shell has one too.", "Energies are from the Fermi level, and states are counted down to −12 eV, or −17 for Ta 5d. A shell may have gaps between its marks, so its centre is a mean and needn't be a level. Weight in a distant band can pull a mark far out, and the centre too.", "Densities of states are of both spins, and are converged to about 5%, except beside narrow peaks and in dips. Those at the Fermi level are averaged over about 0.1 eV, so beside a steep edge they take in its tail.", "The rest of the states lies in shells that aren't named, such as most elements' outer s, or in no orbital, as between the atoms. Most metals' empty p shells aren't projected on, so their neighbours' counts and shares take in part of that weight.", "These states are calculated without spin–orbit coupling, which would split Ta 5d.", "The remaining notes are on the crystal's structure and ground state.", "r²SCAN puts the magnetic metals Cr, Fe and Co too low in energy beside many of their compounds, so one that has been made can seem unstable, most of all where that element is among its competing phases.", "r²SCAN can give a metal moments that are too large, or that the real one lacks, and can choose the wrong order."], "caution": "The crystal's structure or ground state is in some doubt; see the notes after the results.", "structure": {"cell": {"a": 3.844, "c": 11.478}, "sites": [["Ta", "2g", 0, 0, 0.3292], ["Fe", "1a", 0, 0, 0], ["Rh", "1c", 0.5, 0.5, 0], ["Rh", "2e", 0, 0.5, 0.5], ["Rh", "2h", 0.5, 0.5, 0.3324], ["Rh", "4i", 0, 0.5, 0.1637]], "relaxed_in": "r²SCAN", "starting_structure": "a calculated one from the Alexandria database"}, "values": {"filled_shells": {"Ta 5d": {"electrons_per_atom": 3.7, "centre_eV": -3.32, "lower_mark_eV": -5.5, "upper_mark_eV": -0.9}, "Fe 3d": {"electrons_per_atom": 6.4, "centre_eV": -3.71, "lower_mark_eV": -5.4, "upper_mark_eV": -1.0}, "Rh 4d": {"electrons_per_atom": 8.2, "centre_eV": -2.96, "lower_mark_eV": -5.2, "upper_mark_eV": -0.8}}, "states_at_the_fermi_level_per_eV_per_atom": 0.61, "mean_states_per_eV_per_atom_in_ranges_from_the_fermi_level": {"−1.5 to 0 eV": 1.16, "−0.3 to 0 eV": 0.74, "0 to 0.3 eV": 0.55, "0 to 1.5 eV": 0.68}, "shares_at_the_fermi_level_percent": {"Rh 4d": 74, "Ta 5d": 8, "Fe 3d": 5, "the rest": 14}, "states_at_the_fermi_level_per_eV_per_atom_of_its_element": {"Ta 5d": 0.29, "Fe 3d": 0.33, "Rh 4d": 0.6}}, "ground_state": {"method": "r²SCAN", "program": "our DFT code", "energy_above_hull_meV_per_atom": 11, "magnetic_order": "ferromagnetic", "kind_of_order_is_decided_in_this_method": false}, "notes_on_the_results": {"notes": ["Within 1.5 eV of the Fermi level the density of states, per eV and atom and averaged over about 0.1 eV, is highest (1.61) at −1.30 eV. Within 1.5 eV of the Fermi level it is lowest (0.43) at the upper end of that range.", "The remaining notes are on the crystal's structure and ground state.", "The magnetic order is undecided, since the lowest states are too close to rank with confidence."]}, "run_times": {"this_property": ["Our DFT code, r²SCAN single point with density of states (12 atoms, 243 k-points, 1,734-point k-mesh for the density of states, spin-polarised): 38 s on 16 vCPUs (AMD EPYC)."]}}